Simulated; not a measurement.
{"formula": "LiZnPO4", "space_group": "Pna2_1", "property": "electric field gradients and quadrupole couplings", "method": {"name": "r²SCAN", "program": "dft", "known_error": "In our tests on 74 crystals, 83 quadrupole couplings of various elements lay typically 10% from the measured ones, and within 25% four times in five, though small ones can be far off."}, "notes": ["The gradients are for atoms at rest. Vzz is the tensor's principal value of largest size. A coupling is the size of eQVzz/h, for the isotope's tabulated quadrupole moment Q (Stone, IAEA, INDC(NDS)-0833, 2021). A site's number counts its element's sites in the structure's order.", "The remaining notes are on the crystal's structure and ground state.", "The gap in r²SCAN is typically 20 to 30% too narrow, by our tests."], "caution": "Some of these results are doubtful; see the notes after them.", "structure": {"cell": {"a": 10.007, "b": 4.96, "c": 6.652}, "sites": [["Li", "4a", 0.1546, 0.1848, 0], ["Zn", "4a", 0.1551, 0.1851, 0.5004], ["P", "4a", 0.0935, 0.6833, 0.7502], ["O", "4a", 0.0559, 0.2433, 0.2519], ["O", "4a", 0.1143, 0.3749, 0.7492], ["O", "4a", 0.1594, 0.7988, 0.5588], ["O", "4a", 0.1603, 0.8003, 0.94]], "relaxed_in": "r²SCAN", "starting_structure": "a calculated one from the Materials Project"}, "values": {"sites": {"Li": {"Vzz_1e21_V_per_m2": 0.062, "asymmetry": 0.87, "isotope": "7Li", "quadrupole_coupling_size_MHz": 0.06, "highest_NQR_line_MHz": 0.034}, "Zn": {"Vzz_1e21_V_per_m2": 2.06, "asymmetry": 0.79, "Vzz_axis": "at 55° to its shortest bond (to O)", "isotope": "67Zn", "quadrupole_coupling_size_MHz": 6.07, "highest_NQR_line_MHz": 1.66}, "P": {"Vzz_1e21_V_per_m2": 0.41, "asymmetry": 0.94}, "O1": {"Vzz_1e21_V_per_m2": 9.07, "asymmetry": 0.62, "isotope": "17O", "quadrupole_coupling_size_MHz": 5.61, "highest_NQR_line_MHz": 1.58}, "O2": {"Vzz_1e21_V_per_m2": 9.0, "asymmetry": 0.59, "isotope": "17O", "quadrupole_coupling_size_MHz": 5.57, "highest_NQR_line_MHz": 1.58}, "O3": {"Vzz_1e21_V_per_m2": 8.78, "asymmetry": 0.52, "isotope": "17O", "quadrupole_coupling_size_MHz": 5.44, "highest_NQR_line_MHz": 1.56}, "O4": {"Vzz_1e21_V_per_m2": 8.53, "asymmetry": 0.54, "isotope": "17O", "quadrupole_coupling_size_MHz": 5.28, "highest_NQR_line_MHz": 1.51}}}, "ground_state": {"method": "r²SCAN", "program": "dft", "energy_above_hull_meV_per_atom": 0, "magnetic_order": "none"}, "notes_on_the_results": {"notes": ["Where the asymmetry is near 1, Vzz's sign and axis say little."]}, "run_times": {"this_property": ["r²SCAN single point with electric field gradients (28 atoms, 120 k-points): 12 s on 16 vCPUs (AMD EPYC)."]}}